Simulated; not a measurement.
{"formula": "Mn2N", "space_group": "Pbcn", "property": "pair of antisites", "of": {"defect": "Mn and N on each other's sites", "ends_as": "another defect, in which an exchanged atom lies far from the site that it was given", "charge": 0}, "method": {"name": "r²SCAN supercell, relaxed in a fixed cell", "program": "dft", "known_error": "It wasn't checked against measurement; in seven tests a larger cell changed it by up to 0.34 eV, and may change it by more where the two atoms aren't neighbours or leave their sites."}, "notes": ["Those differ slightly, which adds to the error of any difference between the runs, and can by itself fail a check.", "Two nearby atoms of unlike elements, from among Mn and N, were exchanged in an antiferromagnetic supercell of 96 atoms that repeats every 10.9 Å, and all atoms were relaxed in the fixed cell.", "The remaining notes are on the crystal's structure and ground state.", "r²SCAN can give a metal moments that are too large, or that the real one lacks, and can choose the wrong order.", "r²SCAN's large moments on Mn made several metals' volumes over 5% too large in our tests."], "caution": "Some of these results are doubtful; see the notes after them.", "values": {"energy_to_exchange_two_nearby_atoms_eV": 4.7}, "structure": {"cell": {"a": 4.641, "b": 5.756, "c": 4.984}, "sites": [["Mn", "8d", 0.2473, 0.1255, 0.0874], ["N", "4c", 0, 0.3705, 0.25]], "relaxed_in": "r²SCAN", "starting_structure": "a calculated one from the Materials Project"}, "ground_state": {"method": "r²SCAN", "program": "dft", "energy_above_hull_meV_per_atom": 38, "magnetic_order": "antiferromagnetic"}, "notes_on_the_results": {"notes": ["The cheapest pair that stays exchanged is Mn–N (3.50 Å), whose exchange takes 4.70 eV.", "The exchanged N ends 2.0 Å from the site that it was given, so the energy is that of what the swap turns into, and not of a plain pair of antisites. The distances that shorten by 0.4 Å or more, to under 3.6 Å, are 2 Mn–Mn from 2.88 to 2.46 Å, 3 Mn–N from 2.84 to 1.96 Å, 1 Mn–N from 3.98 to 1.94 Å, 1 Mn–N from 2.88 to 2.02 Å, 2 Mn–Mn from 3.87 to 2.87 Å, 1 Mn–Mn from 3.85 to 3.09 Å and 11 more, which may include new bonds. Besides, 1 N and 2 Mn move by 0.6 to 2.0 Å.", "The exchanged atoms' moments: Mn −2.5 μB, against −3.2 on its own site. Each is counted in a sphere whose size follows the atom's shortest bond, so part of a change can come from that. It has a net moment of 3.64 μB.", "A learned potential (PET-OMat) gave DFT its first guess, and found no other low minimum by pushing the atoms around this pair, leaving aside any in which it goes back. The calculation didn't finish for Mn–N (3.85 Å), which might be lower. Mn–N (2.06 Å), Mn–N (2.02 Å), Mn–N (1.96 Å), Mn–N (2.01 Å), Mn–N (2.08 Å) and Mn–N (2.04 Å) don't count, since on relaxing one of the two atoms goes back to its own site. Further pairs were relaxed only with that potential, which puts Mn–N (3.88 Å), Mn–N (3.52 Å), Mn–N (3.49 Å) and 3 more higher, though it can misrank them, but can't rule out Mn–N (3.58 Å). The relaxation kept any symmetry that the pair has, which may be all that stops its atoms from going back.", "The remaining notes are on the crystal's structure and ground state.", "Another structure of this formula, one built by analogy in space group P4_2/mnm, lies 33 meV per atom below the crystal.", "A non-collinear magnetic order, of which none was calculated, is likely to be lower.", "In its magnetic order, a distortion strains the crystal by up to 0.2% and shifts atoms by up to 0.04 Å, which is averaged out in the structure that is given."]}, "run_times": {"this_property": ["The learned potential PET-OMat, relaxations of a supercell with an antisite pair, 2 runs (96 atoms): 68 s (6 defect positions) and 90 s (9 defect positions) on 16 vCPUs.", "r²SCAN relaxation in a fixed cell, 5 runs (96 atoms, 16 k-points, spin-polarised): from 4.1 min (5 steps) to 16 min (16 steps) on 16 vCPUs (AMD EPYC), summing to 44 min.", "r²SCAN single point, 8 runs (spin-polarised): from 32 s (24 atoms, 64 k-points) to 3.2 min (96 atoms, 16 k-points) on 16 vCPUs (AMD EPYC), summing to 17 min.", "r²SCAN single point (96 atoms, 150 k-points, spin-polarised): 19 min on 32 vCPUs (Intel Xeon).", "r²SCAN relaxation in a fixed cell, 4 runs (96 atoms, 16 k-points, spin-polarised): from 3.3 h (20 steps) to 3.7 h (19 steps) on 16 vCPUs (AMD EPYC), summing to 14 h.", "r²SCAN relaxation in a fixed cell (96 atoms, 16 k-points, spin-polarised, 7 steps): 4.9 h on 32 vCPUs (Intel Xeon).", "r²SCAN relaxation in a fixed cell, with its SCF unconverged (96 atoms, 16 k-points, spin-polarised): 64 min on 16 vCPUs (AMD EPYC).", "r²SCAN single point (96 atoms, 16 k-points, spin-polarised): 30 min on 16 vCPUs (AMD EPYC).", "r²SCAN relaxation in a fixed cell, unfinished (96 atoms, 16 k-points, spin-polarised): 6.3 h on 16 vCPUs (Intel Xeon).", "Together these used 532 vCPU-hours.", "Its runs, timed or not, include those on the perfect crystal."]}}